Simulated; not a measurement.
{"formula": "LaZnAl", "space_group": "Imma", "property": "electric field gradients and quadrupole couplings", "method": {"name": "r²SCAN", "program": "dft", "known_error": "In our tests on 74 crystals, 83 quadrupole couplings of various elements lay typically 10% from the measured ones, and within 25% four times in five, though small ones can be far off."}, "notes": ["The gradients are for atoms at rest. Vzz is the tensor's principal value of largest size. A coupling is the size of eQVzz/h, for the isotope's tabulated quadrupole moment Q (Stone, IAEA, INDC(NDS)-0833, 2021)."], "caution": "Some of these results are doubtful; see the notes after them.", "values": {"sites": {"La": {"Vzz_1e21_V_per_m2": 5.34, "asymmetry": 0.96, "isotope": "139La", "quadrupole_coupling_size_MHz": 26.6, "highest_NQR_line_MHz": 5.14}, "Zn": {"Vzz_1e21_V_per_m2": 1.53, "asymmetry": 0.87, "isotope": "67Zn", "quadrupole_coupling_size_MHz": 4.52, "highest_NQR_line_MHz": 1.22}, "Al": {"Vzz_1e21_V_per_m2": 2.01, "asymmetry": 0.21, "Vzz_axis": "at 34° to its shortest bond (to Zn)", "isotope": "27Al", "quadrupole_coupling_size_MHz": 7.13, "highest_NQR_line_MHz": 2.12}}}, "structure": {"cell": {"a": 5.631, "b": 5.726, "c": 8.024}, "sites": [["La", "4e", 0, 0.25, 0.6314], ["Zn", "4c", 0.25, 0.25, 0.25], ["Al", "4a", 0, 0, 0]], "relaxed_in": "r²SCAN", "starting_structure": "a calculated one from the Alexandria database"}, "ground_state": {"method": "r²SCAN", "program": "dft", "energy_above_hull_meV_per_atom": 27, "magnetic_order": "none"}, "notes_on_the_results": {"notes": ["By Löwdin's projections, Al's p orbital along the axis of Vzz holds 0.81 electrons, and the two across it 0.86 each on average. These counts move charge from anions to cations, so they compare only between sites with like neighbours, and to about 0.03 electron. In our tests an imbalance of under 0.2 electron followed the gradient poorly.", "At La and Zn, a coarser mesh of k-points may change the gradient by up to a quarter, or by 0.04 × 10²¹ V/m² where it is small.", "Where the asymmetry is near 1, Vzz's sign and axis say little.", "The remaining notes are on the crystal's structure and ground state.", "Another structure of this formula, one from the Materials Project in space group C2/m, lies 24 meV per atom below the crystal."]}, "run_times": {"this_property": ["r²SCAN single point with electric field gradients, 2 runs (6 atoms): 15 s (15×15×15 k-mesh) and 17 s (1,536 k-points) on 16 vCPUs (Intel Xeon).", "r²SCAN single point (6 atoms, 9×9×9 k-mesh): 34 s on 4 vCPUs (Intel Xeon).", "Together these used 11 vCPU-minutes."]}}